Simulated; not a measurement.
{"formula": "MgAl2O4", "space_group": "P3m1", "property": "band gap under pressure", "method": {"name": "r²SCAN, from cells of slightly less and more volume with the shape and atoms relaxed, at 0 K", "program": "dft", "known_error": "In our tests of r²SCAN on nine mostly stiff crystals without moments, the gap's dE/d ln V was on average 1.0 eV from the measured one and its dE/dP 7 meV per GPa, though a soft crystal's error per GPa can be many times that."}, "notes": ["The remaining notes are on the crystal's structure and ground state.", "The gap in r²SCAN is typically 20 to 30% too narrow, by our tests."], "structure": {"cell": {"a": 5.713, "c": 14.005}, "sites": [["Mg", "1a", 0, 0, 0], ["Mg", "1a", 0, 0, 0.2491], ["Mg", "1a", 0, 0, 0.6223], ["Mg", "1b", "1/3", "2/3", 0.3379], ["Mg", "1b", "1/3", "2/3", 0.58], ["Mg", "1c", "2/3", "1/3", 0.9178], ["Al", "1b", "1/3", "2/3", 0.9611], ["Al", "1c", "2/3", "1/3", 0.2931], ["Al", "1c", "2/3", "1/3", 0.6696], ["Al", "3d", 0.1689, 0.8311, 0.7933], ["Al", "3d", 0.5002, 0.4998, 0.1267], ["Al", "3d", 0.8361, 0.1639, 0.458], ["O", "1a", 0, 0, 0.3857], ["O", "1a", 0, 0, 0.8584], ["O", "1b", "1/3", "2/3", 0.1967], ["O", "1b", "1/3", "2/3", 0.7219], ["O", "1c", "2/3", "1/3", 0.0558], ["O", "1c", "2/3", "1/3", 0.5405], ["O", "3d", 0.1539, 0.8461, 0.5301], ["O", "3d", 0.1845, 0.8155, 0.0472], ["O", "3d", 0.481, 0.519, 0.8726], ["O", "3d", 0.5206, 0.4794, 0.3808], ["O", "3d", 0.815, 0.185, 0.2042], ["O", "3d", 0.8369, 0.1631, 0.7171]], "relaxed_in": "r²SCAN", "starting_structure": "a calculated one from the Materials Project"}, "values": {"gap_slope_with_pressure_meV_per_GPa": 45.5, "gap_slope_with_log_volume_eV": -9.07, "least_direct_gap_slope_with_log_volume_eV": -9.03, "hydrostatic_bulk_modulus_GPa": 200}, "measured": ["Measured on MgAl2O4 (spinel, Fd-3m): bulk modulus 197 GPa.", "Measured on MgAl2O4 (cubic spinel, Fd-3m): bulk modulus 200 GPa (Brillouin spectroscopy).", "Measured on MgAl2O4 (spinel, Fd-3m): bulk modulus 192 GPa (298 K)."], "ground_state": {"method": "r²SCAN", "program": "dft", "energy_above_hull_meV_per_atom": 9, "band_gap_eV": 5.68, "magnetic_order": "none"}, "notes_on_the_results": {"notes": ["With 2% less and more volume (steps of 0.02 in ln V), and the shape and atoms relaxed, the pressure changes by +4.15 and −3.83 GPa, which is a bulk modulus of 200 GPa. Each 1% of volume changes a by 0.33% and c by 0.33%.", "The r²SCAN gap changes by +183 meV when squeezed and by −180 meV when stretched, so dE/d ln V is −9.07 eV and dE/dP is 45.5 meV per GPa.", "The least direct gap changes by +182 meV when squeezed and by −179 meV when stretched, so its dE/d ln V is −9.03 eV and its dE/dP is 45.2 meV per GPa.", "The remaining notes are on the crystal's structure and ground state.", "The crystal lies 9 meV per atom above another structure of this formula, a measured one (COD 9005807) in space group Fd-3m."]}, "run_times": {"this_property": ["r²SCAN relaxation in a fixed cell, 5 runs (42 atoms, 144 k-points): from 19 s (1 step) to 39 s (5 steps) on 16 vCPUs (AMD EPYC), summing to 2.3 min.", "r²SCAN single point with band energies, 3 runs (42 atoms, 36 k-points): from 12 s (bands at 22 k-points) to 18 s (bands at 45 k-points) on 16 vCPUs (AMD EPYC), summing to 44 s.", "Together these used 49 vCPU-minutes."]}}